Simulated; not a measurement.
{"series": "Loss of NEtMe from Si(NEtMe)Z3 as a radical, in the gas", "what_changes": "the ligand Z, which stays", "about": "These values are gathered from the members' own records, and the series may have further members that aren't given here. A pair of members is compared in the methods that have both. The methods disagree on it if two put it in opposite orders, each by more than any stated margin, and it's otherwise too close to tell if one is within that margin. Signs are counted likewise. A percentage is null where the mean size is within the margin. Agreement between methods doesn't show that they're right.", "quantities": [{"quantity": "the reaction's enthalpy at 298 K, in kJ/mol", "methods_and_checks": ["Single points, in Gaussian bases, on PBE0-D3(BJ) structures, with shared vibrational and spin–orbit terms. CCSD(T) is in a triple-zeta basis, with MP2's correction to quadruple zeta. A member may never have been made. The check that follows covers only the members that are marked as within it. On 36 measured main-group bond enthalpies (nearly all to H, halogens or alkyls, and none of them to Ga or In), ωB97M-V is off by a mean of 10 kJ/mol (3.1%), and passes the marks that were set beforehand."], "members": [{"member": "SiH3(NEtMe) (Z = H)", "ωB97M-V": 374.5, "PBE0-D3(BJ)": 351.4, "r²SCAN-D4": 335.3, "ωB97M(2)": 377.7, "CCSD(T)": 372.8}, {"member": "SiMe3(NEtMe) (Z = Me)", "ωB97M-V": 400.8, "PBE0-D3(BJ)": 371.4, "r²SCAN-D4": 357.3, "ωB97M(2)": 401.2, "CCSD(T)": 397.7}, {"member": "SiF3(NEtMe) (Z = F)", "ωB97M-V": 444.8, "PBE0-D3(BJ)": 418.5, "r²SCAN-D4": 404.5, "ωB97M(2)": 443.4, "CCSD(T)": 445.3}, {"member": "SiCl3(NEtMe) (Z = Cl)", "ωB97M-V": 409.9, "PBE0-D3(BJ)": 383.2, "r²SCAN-D4": 366.1, "ωB97M(2)": 414.6, "CCSD(T)": 411.3}, {"member": "Si(NMe2)3(NEtMe) (Z = NMe2, dimethylamido)", "ωB97M-V": 422.9, "PBE0-D3(BJ)": 390.1, "r²SCAN-D4": 372.3, "ωB97M(2)": 420.5, "CCSD(T)": 418.1}, {"member": "Si(NEtMe)4 (Z = NEtMe, ethylmethylamido)", "ωB97M-V": 423.8, "PBE0-D3(BJ)": 390.4, "r²SCAN-D4": 372.5, "ωB97M(2)": 420.4}, {"member": "Si(NEtMe)(OMe)3 (Z = OMe, methoxo)", "ωB97M-V": 434.0, "PBE0-D3(BJ)": 404.2, "r²SCAN-D4": 387.9, "ωB97M(2)": 432.2, "CCSD(T)": 432.2}], "agreement": {"margin": 4.0, "all methods": {"on_each_member's_sign": {"agree": 7, "disagree": 0}, "on_each_pair's_order": {"agree": 20, "disagree": 0, "too_close_to_tell": 1}}, "PBE0-D3(BJ) against ωB97M-V": {"on_each_member's_sign": {"agree": 7, "disagree": 0}, "on_each_pair's_order": {"agree": 20, "disagree": 0, "too_close_to_tell": 1}, "mean_difference": -28.8, "mean_absolute_difference_as_percent_of_the_mean_size": 6.9, "mean_absolute_difference_in_changes_between_members_as_percent_of_their_mean_size": 16.1}, "r²SCAN-D4 against ωB97M-V": {"on_each_member's_sign": {"agree": 7, "disagree": 0}, "on_each_pair's_order": {"agree": 20, "disagree": 0, "too_close_to_tell": 1}, "mean_difference": -45.0, "mean_absolute_difference_as_percent_of_the_mean_size": 10.8, "mean_absolute_difference_in_changes_between_members_as_percent_of_their_mean_size": 20.4}, "ωB97M(2) against ωB97M-V": {"on_each_member's_sign": {"agree": 7, "disagree": 0}, "on_each_pair's_order": {"agree": 20, "disagree": 0, "too_close_to_tell": 1}, "mean_difference": -0.1, "mean_absolute_difference_as_percent_of_the_mean_size": 0.6, "mean_absolute_difference_in_changes_between_members_as_percent_of_their_mean_size": 12.9}, "CCSD(T) against ωB97M-V": {"on_each_member's_sign": {"agree": 6, "disagree": 0}, "on_each_pair's_order": {"agree": 15, "disagree": 0}, "mean_difference": -1.58, "mean_absolute_difference_as_percent_of_the_mean_size": 0.5, "mean_absolute_difference_in_changes_between_members_as_percent_of_their_mean_size": 9.0}}}, {"quantity": "the length of the bond that breaks, in Å", "methods_and_checks": ["Relaxed in PBE0-D3(BJ), in the DFT code. On 33 measured gas-phase bond lengths, PBE0-D3(BJ) is off by a mean of 0.009 Å (0.5%), and passes the marks that were set beforehand."], "members": [{"member": "SiH3(NEtMe) (Z = H)", "PBE0-D3(BJ)": 1.716}, {"member": "SiMe3(NEtMe) (Z = Me)", "PBE0-D3(BJ)": 1.733}, {"member": "SiF3(NEtMe) (Z = F)", "PBE0-D3(BJ)": 1.672}, {"member": "SiCl3(NEtMe) (Z = Cl)", "PBE0-D3(BJ)": 1.684}, {"member": "Si(NMe2)3(NEtMe) (Z = NMe2, dimethylamido)", "PBE0-D3(BJ)": 1.72}, {"member": "Si(NEtMe)4 (Z = NEtMe, ethylmethylamido)", "PBE0-D3(BJ)": 1.723}, {"member": "Si(NEtMe)(OMe)3 (Z = OMe, methoxo)", "PBE0-D3(BJ)": 1.699}]}]}